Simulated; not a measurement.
{"formula": "C13H9BF2N2O", "space_group": "Cc", "property": "refractive index and optical absorption", "method": {"name": "r²SCAN+rVV10 by independent particles, moved to HSE06's gap, without excitons, local fields, phonons or spin–orbit coupling", "program": "dft", "known_error": "In our tests on three crystals of molecules or rare-gas atoms the refractive index was 6 to 9% too high, partly because their relaxed cells are denser than the measured ones."}, "notes": ["Local fields, which are strong in a molecule or a molecular ion, would lower the index most along its bonds, and can halve the birefringence, though they hardly changed a carbonate's.", "The onsets rest on HSE06's gap, which is too narrow in such crystals, and leave out excitons, which lower a real edge and so take back much of that error, or reverse it. In our two tests, that gap lay 0.3 and 0.4 eV above the measured edge of absorption.", "Coordinates of k are in the reciprocal axes of the conventional cell."], "caution": "The crystal's structure or ground state is in some doubt; see the notes after the results.", "values": {"refractive_index_at_long_wavelengths": 1.99, "electronic_permittivity": 3.96, "refractive_index_at_589_nm": 2.47, "refractive_index_at_589_nm_by_polarisation": {"at 28° from c": 1.63, "at 49° from a": 2.75, "along b": 2.83}, "birefringence_at_long_wavelengths": 0.616, "birefringence_at_589_nm": 1.198, "abbe_number": null, "onset_of_direct_absorption_at_1_per_μm_eV": 2.34, "onset_above_band_gap_eV": 0.0, "onset_of_direct_absorption_at_10_per_μm_eV": 2.36, "direct_absorption_at_589_nm_per_μm": 0, "efficiency_of_an_ideal_solar_cell_0.5_μm_thick_by_direct_absorption_percent": 15.5}, "structure": {"cell": {"a": 16.479, "b": 9.824, "c": 7.192, "beta": 111.57}, "sites": [["C", "4a", 0, 0.0225, 0], ["C", "4a", 0.0378, 0.1027, 0.5855], ["C", "4a", 0.1215, 0.075, 0.7192], ["C", "4a", 0.1331, 0.0658, 0.2162], ["C", "4a", 0.2275, 0.3402, 0.6138], ["C", "4a", 0.2602, 0.4614, 0.6955], ["C", "4a", 0.3253, 0.2501, 0.1425], ["C", "4a", 0.3426, 0.1119, 0.138], ["C", "4a", 0.3536, 0.4492, 0.7667], ["C", "4a", 0.3695, 0.3183, 0.7217], ["C", "4a", 0.3974, 0.3089, 0.2959], ["C", "4a", 0.4174, 0.4455, 0.3563], ["C", "4a", 0.4245, 0.0884, 0.2868], ["H", "4a", 0.0063, 0.2008, 0.5565], ["H", "4a", 0.1676, 0.1471, 0.8132], ["H", "4a", 0.1624, 0.3018, 0.5404], ["H", "4a", 0.1891, 0.1271, 0.3004], ["H", "4a", 0.2223, 0.4523, 0.2078], ["H", "4a", 0.2687, 0.3041, 0.0449], ["H", "4a", 0.3022, 0.0356, 0.0391], ["H", "4a", 0.4283, 0.2637, 0.7369], ["H", "4a", 0.462, -0.0045, 0.3269], ["B", "4a", 0.047, 0.2777, 0.0486], ["O", "4a", 0.2941, 0.2518, 0.6281], ["N", "4a", 0.0609, 0.1239, 0.0856], ["N", "4a", 0.4571, 0.2057, 0.3809], ["F", "4a", 0.0479, 0.3421, 0.224], ["F", "4a", 0.1119, 0.3337, -0.0079]], "relaxed_in": "r²SCAN+rVV10", "starting_structure": "a measured one from the Crystallography Open Database"}, "ground_state": {"method": "r²SCAN+rVV10", "program": "dft", "energy_above_hull_meV_per_atom": 270, "magnetic_order": "none"}, "notes_on_the_results": {"notes": ["Every transition is moved up by 0.49 eV, which makes the least direct gap 2.34 eV, as in HSE06. That is also its band gap.", "The transition across r²SCAN+rVV10's least direct gap, at a point near k = (0, 0.57, 0), is weak: its Kane energy 2|p|²/m is 0.92 eV, as a mean over polarisations. No transition at that point up to 3.0 eV higher has a mean Kane energy of 1 eV. But absorption is strong just above that gap, so the transition across the least direct gap doesn't describe the edge.", "Some polarisation reaches 1 per μm at 2.34 eV, and at 2.51 eV all of them do, a spread of 0.17 eV. The first polarisation lies along b and the last at 31° from a, 90° apart.", "Up to 9 eV, the mean ε₂, smoothed by 0.1 eV, has peaks of 9.6 at 2.6 eV, 2.6 at 4.0 eV, 1.7 at 5.8 eV and 3.2 at 6.9 eV.", "The mean index rises by 1.5311 from 656 to 486 nm, for an Abbe number of 1.0, which doesn't count, since the crystal absorbs at or near those wavelengths.", "Sunlight (AM1.5G) offers 8.4 mA/cm² above the band gap of 2.34 eV, of which a film 500 nm thick on a mirror, with no reflection at its front, absorbs 8.3. With only the radiative loss of a perfect absorber with that gap, a film's efficiency would be 15.5%.", "The remaining notes are on the crystal's structure and ground state.", "Its volume ends 5% smaller than in the measured structure from which it began. The calculation leaves out thermal and zero-point expansion.", "In our tests on crystals of molecules, so narrow a gap in r²SCAN+rVV10 was typically 25 to 40% narrower than HSE06's, which may itself be too narrow."]}, "run_times": {"this_property": ["HSE06 single point with band energies (56 atoms, 30 k-points, bands at 6 k-points): 37 s on 32 vCPUs (AMD EPYC).", "r²SCAN+rVV10 single point with independent-particle optics (56 atoms, 32 k-points, 16-point k-mesh for the optics, 227 bands, k·p interpolation between the k-points): 37 s on 16 vCPUs (AMD EPYC).", "r²SCAN+rVV10 single point with independent-particle optics (56 atoms, 32 k-points, 1 k-point for the optics, 72 empty bands): 29 s on 16 vCPUs (AMD EPYC).", "Together these used 37 vCPU-minutes."]}}